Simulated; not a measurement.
{"subject": "InSb with C on 3.12% of the Sb sites (4.5×10²⁰ cm⁻³)", "series": ["Dopants on 3.12% of the Sb sites of InSb (4.5×10²⁰ cm⁻³)", "C on Sb in InSb"], "host": {"name": "InSb", "space_group": "F-43m", "conventional_vectors_ang": {"a": [6.521, 0.0, 0.0], "b": [0.0, 6.521, 0.0], "c": [0.0, 0.0, 6.521]}, "about": "Its lattice was relaxed beforehand in our DFT code, with r²SCAN+rVV10.", "conduction_edge_at": "Γ", "valence_edge_at": "Γ"}, "cell": {"about": "One neutral dopant in a periodic cell with the undoped lattice, so the dopants form an ordered array, all of them substitutional, with no pairs, clusters or compensating defects. It doesn't show whether so much can be dissolved, or how much of it would be active in a real sample. In particular, one neutral dopant can't form a negative DX centre by taking another's electron.", "formula": "In32Sb31C", "nearest_dopants_apart_ang": 13.0, "vectors_ang": [[13.041, 0.0, 0.0], [0.0, 13.041, 0.0], [0.0, 0.0, 13.041]]}, "structure": {"method": "r²SCAN in VASP 6.6.1 (our patched build), on a k-mesh of 3×3×3, through Γ, with our own optimiser. PBEsol first relaxed 6 starts with no symmetry in a cell of 64 atoms: the dopant on its site, with its neighbours moved out or in, with a bond broken in either of two ways, and shaken. r²SCAN then relaxed the lowest few there, each with the symmetry that it nearly had, and the best once more with no symmetry and a bond stretched. A form with less symmetry is taken only if it's lower by about 0.03 eV. In r²SCAN, a dopant whose valence differs from the replaced atom's began with a moment, and unless one is given lost it, or was lower without it. A hybrid's own relaxation, which wasn't run, might trap a carrier that this leaves free.", "site": "Sb site, beside 4 In", "point_group": "-43m", "keeps_the_site's_symmetry": true, "dopant's_move_ang": 0.0, "bonds_ang": ["In 2.262", "In 2.262", "In 2.262", "In 2.262"], "the_replaced_atom's_bonds_ang": ["In 2.824", "In 2.824", "In 2.824", "In 2.824"], "atoms_near_the_dopant_ang": ["C 0.000 0.000 0.000", "In 1.306 -1.306 1.306", "In 1.306 1.306 -1.306", "In -1.306 -1.306 -1.306", "In -1.306 1.306 1.306"]}, "lattice_strain": {"method": "r²SCAN in VASP 6.6.1 (our patched build): the doped cell's stress, less the undoped cell's and corrected for the plane waves' cutoff and the forces left on its atoms, over the host's stiffness. This is the strain that would free the cell, to first order, averaged over the dopant's orientations. It includes the free carriers' own effect. The bands below are at the undoped lattice, and the gap's further change is the undoped host's under this strain, in r²SCAN.", "known_error": "Against measured lattices, for 17 dopants in Si, Ge, diamond, GaAs, GaSb and two oxides, the median error in the strain over the dopants' density was 0.25 Å³, or 9%, with every sign right, which passed our check. In those oxides, Nb's in SrTiO₃ was 1% too large, and Sn's in In₂O₃ 37% too small. It has no layered host.", "mean_linear_strain_percent": -0.75, "linear_strain_over_the_dopants'_density_ang3": -16.64}, "bands": {"method": "Each method is a self-consistent run in VASP 6.6.1 (our patched build) on the structure above, with a Gaussian smearing of 0.08 eV and no spin–orbit coupling. Our own script unfolds its orbitals by projecting them on the host's Bloch states. A doped cell's band edge is where most of the weight of the host's edge state has gone, so the dopant's own states may lie in the gap beyond it. Where the dopant splits degenerate states, an edge or valley is the mean of those that fold onto one k-point of the cell. Changes are from the same cell with no dopant, and an edge's own shift is against the mean potential at the cores of the host's atoms beyond the dopant's neighbours. A share on an atom is that of the weight within all the atoms' spheres. Carriers count as free where over half of their orbital (or 35%, if that gives a whole number of them) lies on the host's few states nearest the edge, or nearly all on its nearest dozen, and the edge itself holds some. Two filled orbitals that share one such state evenly count as one. The plane waves reach 430 eV, with the PAW files C_GW, In_d_GW and Sb_GW. The undoped host's Fermi surface for that many carriers comes from fine k-meshes of its primitive cell, in the same method, at 0 K, and gives the rigid bands' values. The unfolded band's shift and slope at 4 pairs of k-points then give the values with the dopant, and those with the same carriers in a uniform background in its place. Those points lie away from the array's Bragg planes, on HSE06's surface for the nearest of 0.5, 1, 2 or 3 carriers in the cell. An ordered array also slows an orbital just by mixing in the host's states that it folds nearby, as a random alloy wouldn't. So the slope is divided by that which the same mixture of up to 14 of the nearest would have in the rigid bands. The Fermi level and the edges keep the array's repulsion between those states, except among nearly level ones, whose mean is taken. The optical mass is ne²/ε₀ωp², with ωp unscreened, so a measured plasma edge lies lower by about √ε∞. It has no enhancement by phonons. None of these functionals has the carriers' dynamical screening, which narrows a real doped crystal's gap, and only the hybrid has part of their exchange. The absorption edge is the lowest vertical transition that the carriers don't block, whether or not it's allowed, with no excitons or band tails. The band that holds no carriers is taken to shift as its edge does. The array folds host states near the valence edge onto each other, and the dopant's self-consistent potential mixes them. The scattering potential is the root-mean-square matrix element between those that first become nearly level, about 0.25 eV from the edge and 0.48 Å⁻¹ apart, times the cell's volume. Where a second band is nearly level at the same wavevector, the mean includes the element with it too, which may be zero by symmetry. In the Born approximation the rate of scattering between them goes as its square. It isn't a mobility, and says nothing of scattering between other states. It's left out where the dopant mixes them strongly with further levels.", "known_error": "The masses missed our check against measured plasma energies: for 10 pairs of host and dopant, HSE06's median error was 32%, and the meta-GGAs' 19 to 34%. In HSE06, Mo in In₂O₃ got no mass, and counts as a miss. P in Ge was within 1%, Sn in In₂O₃ about 10% too light, C in GaAs 45% too heavy, and Nb in SrTiO₃ 65% too light. Two labs' masses for Al in ZnO themselves differ by a factor of 1.8. The rise of the absorption edge, or of the Fermi level over the valence edge, missed our check: for 10 donors in oxides and GaN, HSE06's was always above the measured one, by a median of 0.24 eV, or 82%, and the meta-GGAs' by 0.23 to 0.29 eV. It had the right order in 39 of the 41 pairs of one lab's samples that differ by over 0.05 eV. The gap's narrowing by carriers missed our check: for Si in β-Ga₂O₃ and Zn in GaAs, HSE06 gave only about 12% of that inferred from measurements, and the meta-GGAs about 5%. In our tests on F in ZnO and Al in Si, a cutoff of 620 eV with finer grids moved the meta-GGAs' change of gap, Fermi level and mass by at most 1%. For Al in 54 atoms of Si, a finer k-mesh moved HSE06's by 3%, 1% and under 1%. The array's shape matters. For 147 dopants in two shapes of cell, scaled to one concentration, r²SCAN's change of gap differed by a median of 0.012 eV (28% of it), and for one in ten by over 0.04 eV, or more than its own size. Between two shapes of cell, for 120 donors and acceptors in r²SCAN, the dopant's effect on the Fermi level differed by a median of 0.006 eV (2% of its depth), and for one in ten by over 0.04 eV (9%). Its effect on the mass differed by under 4% of the mass for nine in ten. ", "r²SCAN, a meta-GGA": {"k_mesh": "6×6×6, shifted off Γ", "spin": "It was run without spin.", "outcome": "Each dopant gives 1 free hole to the host's valence band, or 4.5×10²⁰ cm⁻³.", "gap_change_eV": -0.228, "conduction_edge": {"shift_eV": -0.218, "weight_kept_percent": 84, "on_the_dopant_percent": 2.8, "split_between": [{"shift_eV": -0.218, "weight_percent": 84}, {"shift_eV": 0.576, "weight_percent": 11}]}, "valence_edge": {"shift_eV": 0.01, "weight_kept_percent": 96, "on_the_dopant_percent": 1.2}, "free_holes": {"with_the_dopant": {"fermi_level_below_the_valence_edge_eV": 0.18, "optical_mass_in_electron_masses": 0.381, "unscreened_plasma_energy_eV": 1.28}, "undoped_in_a_uniform_background": {"gap_change_eV": 0.004, "fermi_level_below_the_valence_edge_eV": 0.199, "absorption_edge's_rise_eV": 0.388, "optical_mass_in_electron_masses": 0.369, "unscreened_plasma_energy_eV": 1.3}, "undoped_with_rigid_bands": {"fermi_level_below_the_valence_edge_eV": 0.2, "absorption_edge's_rise_eV": 0.385, "optical_mass_in_electron_masses": 0.367, "unscreened_plasma_energy_eV": 1.3, "states_at_the_fermi_level_per_eV_cm3": 3.6e+21}, "rigid_bands'_change_with_spin_orbit_coupling": {"fermi_level's_depth_eV": 0.161, "optical_mass_percent": 26}}, "band_at_the_fermi_surface": {"slope_over_the_undoped_band's": 0.96, "at_each_pair_of_k_points": [0.96, 0.97, 0.96, 0.96], "with_only_the_seven_nearest_put_down_to_the_array": 0.96, "with_the_array's_own_slowing": 0.92, "weight_kept_percent": 93, "on_the_dopant_percent": 0.8, "mostly_in_its_shell": "p", "on_the_replaced_atom_when_undoped_percent": 2.5}, "scattering_potential_for_holes_eV_ang3": 86.0, "notes": ["The conduction edge has fallen below the valence edge, so the gap is inverted."]}, "TASK, a meta-GGA made for band gaps": {"k_mesh": "6×6×6, shifted off Γ", "spin": "It was run without spin.", "outcome": "Each dopant gives 1 free hole to the host's valence band, or 4.5×10²⁰ cm⁻³.", "gap_change_eV": -0.25, "conduction_edge": {"shift_eV": -0.239, "weight_kept_percent": 85, "on_the_dopant_percent": 3.4, "split_between": [{"shift_eV": -0.239, "weight_percent": 85}, {"shift_eV": 0.651, "weight_percent": 11}]}, "valence_edge": {"shift_eV": 0.012, "weight_kept_percent": 96, "on_the_dopant_percent": 1.2}, "free_holes": {"with_the_dopant": {"fermi_level_below_the_valence_edge_eV": 0.19, "optical_mass_in_electron_masses": 0.369, "unscreened_plasma_energy_eV": 1.3}, "undoped_in_a_uniform_background": {"gap_change_eV": 0.004, "fermi_level_below_the_valence_edge_eV": 0.21, "absorption_edge's_rise_eV": 0.396, "optical_mass_in_electron_masses": 0.357, "unscreened_plasma_energy_eV": 1.32}, "undoped_with_rigid_bands": {"fermi_level_below_the_valence_edge_eV": 0.21, "absorption_edge's_rise_eV": 0.393, "optical_mass_in_electron_masses": 0.355, "unscreened_plasma_energy_eV": 1.32, "states_at_the_fermi_level_per_eV_cm3": 3.4e+21}}, "band_at_the_fermi_surface": {"slope_over_the_undoped_band's": 0.96, "at_each_pair_of_k_points": [0.96, 0.97, 0.96, 0.96], "with_only_the_seven_nearest_put_down_to_the_array": 0.96, "with_the_array's_own_slowing": 0.92, "weight_kept_percent": 93, "on_the_dopant_percent": 0.8, "mostly_in_its_shell": "p", "on_the_replaced_atom_when_undoped_percent": 2.5}, "scattering_potential_for_holes_eV_ang3": 88.0}, "LAK, a meta-GGA made for gaps and bonding": {"k_mesh": "6×6×6, shifted off Γ", "spin": "It was run without spin.", "outcome": "Each dopant gives 1 free hole to the host's valence band, or 4.5×10²⁰ cm⁻³.", "gap_change_eV": -0.246, "conduction_edge": {"shift_eV": -0.23, "weight_kept_percent": 83, "on_the_dopant_percent": 2.9, "split_between": [{"shift_eV": -0.23, "weight_percent": 82}, {"shift_eV": 0.51, "weight_percent": 13}]}, "valence_edge": {"shift_eV": 0.016, "weight_kept_percent": 96, "on_the_dopant_percent": 1.2}, "free_holes": {"with_the_dopant": {"fermi_level_below_the_valence_edge_eV": 0.178, "optical_mass_in_electron_masses": 0.386, "unscreened_plasma_energy_eV": 1.27}, "undoped_in_a_uniform_background": {"gap_change_eV": -0.002, "fermi_level_below_the_valence_edge_eV": 0.198, "absorption_edge's_rise_eV": 0.371, "optical_mass_in_electron_masses": 0.373, "unscreened_plasma_energy_eV": 1.29}, "undoped_with_rigid_bands": {"fermi_level_below_the_valence_edge_eV": 0.198, "absorption_edge's_rise_eV": 0.373, "optical_mass_in_electron_masses": 0.372, "unscreened_plasma_energy_eV": 1.29, "states_at_the_fermi_level_per_eV_cm3": 3.6e+21}}, "band_at_the_fermi_surface": {"slope_over_the_undoped_band's": 0.96, "at_each_pair_of_k_points": [0.96, 0.97, 0.96, 0.96], "with_only_the_seven_nearest_put_down_to_the_array": 0.96, "with_the_array's_own_slowing": 0.92, "weight_kept_percent": 93, "on_the_dopant_percent": 0.8, "mostly_in_its_shell": "p", "on_the_replaced_atom_when_undoped_percent": 2.4}, "scattering_potential_for_holes_eV_ang3": 90.0}, "no_result": {"HSE06": "It wasn't run in this cell."}}, "run_times": ["PBEsol relaxation of a doped cell in VASP, 6 runs (64 atoms): 217 to 603 s each on 16 vCPUs (AMD EPYC, Intel Xeon).", "r²SCAN relaxation of a doped cell in VASP, 2 runs (64 atoms): 1,043 to 6,063 s each on 32 vCPUs (AMD EPYC, Intel Xeon).", "r²SCAN bands of the doped cell in VASP (64 atoms): 1,841 s on 32 vCPUs (Intel Xeon).", "r²SCAN stress of the doped cell in VASP (64 atoms): 4,161 s on 32 vCPUs (Intel Xeon).", "r²SCAN stress of the undoped cell in VASP (64 atoms): 1,408 s on 32 vCPUs (AMD EPYC).", "r²SCAN bands of the undoped cell in VASP (64 atoms): 1,857 s on 32 vCPUs (Intel Xeon).", "r²SCAN bands of the undoped cell with carriers in a uniform background in VASP (64 atoms): 1,806 s on 32 vCPUs (AMD EPYC).", "TASK bands of the doped cell in VASP (64 atoms): 2,264 s on 32 vCPUs (Intel Xeon).", "TASK bands of the undoped cell in VASP (64 atoms): 1,251 s on 32 vCPUs (AMD EPYC).", "TASK bands of the undoped cell with carriers in a uniform background in VASP (64 atoms): 2,494 s on 32 vCPUs (AMD EPYC).", "LAK bands of the doped cell in VASP (64 atoms): 2,288 s on 32 vCPUs (Intel Xeon).", "LAK bands of the undoped cell in VASP (64 atoms): 1,772 s on 32 vCPUs (AMD EPYC).", "LAK bands of the undoped cell with carriers in a uniform background in VASP (64 atoms): 1,733 s on 32 vCPUs (AMD EPYC)."]}